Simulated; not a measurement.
{"material": "amorphous SiO₂/largely crystalline HfO₂ with an oxide layer of 75% Ca and 25% Zr", "family": "dipole layers between amorphous silica and largely crystalline hafnia", "design": {"dopant": "Ca", "codopant": "Zr", "share": 25}, "added_cations_1e14_per_cm2": {"Ca": 5.44, "Zr": 1.81}, "method": "Learned potentials made this structure. NEP89 quenched the two films, and PET-MAD relaxed them, and then, with every mass set to 25 u, melted the middle of the stack at 5000 K, held it at 3200 K for 4.5 ps, cooled it to 1400 K in 9 ps and then to 100 K, and relaxed it. r²SCAN at 500 eV (PAW, Γ point, dipole correction) then relaxed it for up to 12 steps, towards 0.12 eV/Å. Atoms tagged 0 stayed where the potentials put them, and those tagged 2 moved as one body. The undoped stacks' and crystalline oxides' values were calculated beforehand in the DFT code, with the same PAW files. A threshold shift is the vacuum step of a blank, which is the same stack with a layer of HfO₂, less this stack's.", "check_against_measurements": "This method missed its check: for six elements, differences between mean shifts were 0.32 V off, where 0.25 was allowed and predicting no change gives 0.44. That supports a large change's direction, and not its size. The other quantities are unchecked. No measured shift was compared for Ca. No measured shift was compared for Zr.", "limits": "There is no silicon channel, gate metal or fixed charge, and the layer was put at the interface by hand. The potentials have no explicit long-range electrostatics. PET-MAD's energies favour large dipoles more than r²SCAN's do, so it probably exaggerates differences between layers. The slab's free faces can set its gap. The melt's height is fixed by an assumed volume for each oxide, which the added thickness mostly repeats.", "note": "This is one small glass. Its step scatters from glass to glass by 0.6 to 1.2 V, depending on the layer, so only the mean of many is a prediction. A state's shares are as the DFT code divides it among the atoms, and another division would give other shares.", "zero_of_the_shifts": "The blank only adds HfO₂ to HfO₂, which should shift nothing, yet its vacuum step lies 0.26 ± 0.05 V from that of the stack with no layer, for an unknown cause. So the zero of these shifts is unsure by about that much, and those from the blank were mostly more negative than the measured ones.", "threshold_shift_of_all_cells_V": {"mean": -0.646, "standard_error": 0.07, "cells": 127, "mean_from_the_stack_with_no_layer": -0.382}, "r2SCAN": {"vacuum_step_hafnia_less_silica_eV": 0.455, "slab_gap_eV": 3.733, "highest_filled_state_shares": {"O": 0.95, "Si": 0.0, "Hf": 0.05, "Ca": 0.0, "Zr": 0.0}, "lowest_empty_state_shares": {"O": 0.59, "Si": 0.14, "Hf": 0.01, "Ca": 0.1, "Zr": 0.17}, "threshold_shift_V": -2.285, "largest_force_left_eV_per_angstrom": 0.103, "dopants": {"Ca": {"effective_coordination_number": 4.3, "oxygen_bond_angstrom": 2.311, "share_of_its_oxygens_on_Si": 0.76, "share_of_its_oxygens_on_Hf": 0.33}, "Zr": {"effective_coordination_number": 4.47, "oxygen_bond_angstrom": 2.007, "share_of_its_oxygens_on_Si": 0.5, "share_of_its_oxygens_on_Hf": 0.38}}, "Si_O_Si_bridges": 41, "oxygens_on_one_Si": 14, "O_O_bonds": 0}, "structure_from_the_learned_potentials": {"cell_angstrom": [10.5, 10.5, 29.0], "elements": "O O Si O O Si O O O O Si Si O Si O O Si Si Si O Si O O O Si Si O O O O Si Si O O O O Si O O O O O Si O Si Si O Si O O O O Si O O O O O O O O Si O Si Si Si O O Si O O O O O Hf O O O O O O Hf Hf Hf Hf O Hf Hf O O O O O O O Hf O Hf O O O O O O Hf O Hf Hf O O Hf O Hf O O O O O Hf Hf Hf O O Hf O O O Hf O O O Hf Hf O O Hf O O O O Hf Hf O O O O O Ca Zr O Ca O Ca O O O Ca O Ca O Ca Zr", "tags": "100111001101111001110010100101000110100000010100001100010110011111110101211221212111122111112222212112211222112221221111111122221112212212112222111111111111111111", "positions_angstrom": [[0.746, 5.706, 11.705], [4.109, 6.675, 7.59], [1.584, 4.051, 8.113], [7.778, 9.347, 14.559], [7.35, 6.203, 10.954], [1.513, 4.295, 11.179], [2.352, 7.379, 5.837], [8.678, 5.124, 7.73], [3.696, 2.039, 10.301], [8.96, 3.73, 9.865], [1.629, 8.667, 6.557], [7.324, 7.312, 12.238], [3.114, 8.368, 15.208], [1.522, 8.974, 9.728], [4.792, 10.153, 10.566], [1.655, 8.47, 8.183], [7.398, 9.168, 8.646], [3.922, 9.655, 14.665], [9.378, 10.254, 10.647], [2.88, 6.51, 13.06], [3.836, 0.393, 6.415], [2.869, 3.189, 7.645], [6.977, 6.488, 13.546], [0.127, 3.354, 7.949], [3.874, 5.317, 12.637], [7.943, 5.652, 6.366], [7.91, 9.407, 5.546], [1.875, 7.842, 10.867], [6.96, 10.434, 7.726], [2.303, 10.332, 9.889], [5.672, 6.67, 8.01], [6.789, 10.482, 6.105], [5.194, 10.15, 5.865], [10.412, 9.146, 9.985], [3.213, 0.574, 14.54], [5.534, 3.272, 6.771], [1.569, 7.063, 12.281], [0.074, 8.82, 6.069], [6.182, 8.06, 8.705], [6.534, 6.389, 6.678], [7.602, 4.289, 5.494], [2.514, 9.981, 6.163], [3.943, 3.288, 6.416], [4.618, 4.472, 13.795], [9.007, 8.393, 6.272], [5.408, 9.809, 12.07], [3.984, 0.674, 8.02], [2.973, 6.073, 6.584], [8.116, 2.613, 7.397], [3.692, 1.853, 5.661], [0.585, 3.024, 11.333], [1.775, 4.575, 9.63], [9.042, 3.619, 8.244], [3.614, 4.779, 5.761], [7.008, 1.477, 5.461], [4.767, 5.921, 11.417], [8.846, 6.849, 5.719], [2.879, 4.148, 12.032], [0.756, 7.851, 13.415], [8.65, 8.45, 7.87], [5.913, 5.393, 8.978], [3.748, 0.609, 9.672], [9.579, 1.248, 10.073], [9.536, 2.608, 10.998], [5.429, 4.133, 15.296], [6.019, 5.226, 10.6], [6.412, 8.551, 11.83], [6.223, 3.813, 11.254], [7.038, 2.917, 6.231], [7.968, 9.651, 10.062], [1.665, 5.462, 7.335], [8.907, 7.707, 12.204], [0.43, 6.014, 23.533], [3.949, 4.298, 18.046], [2.545, 4.271, 19.41], [8.07, 7.755, 21.524], [5.35, 0.76, 21.719], [1.234, 3.989, 17.768], [8.114, 2.503, 23.478], [6.538, 7.774, 17.647], [0.424, 2.514, 23.538], [5.236, 9.535, 18.019], [2.636, 7.805, 19.347], [10.452, 5.837, 17.963], [5.247, 5.968, 18.132], [0.423, 9.517, 23.539], [6.822, 4.254, 23.106], [7.879, 7.744, 19.325], [6.677, 9.501, 19.492], [3.963, 2.477, 19.856], [9.202, 5.972, 19.823], [3.934, 6.057, 19.874], [8.07, 4.252, 21.521], [8.114, 9.5, 23.484], [5.349, 4.26, 21.716], [1.572, 7.765, 23.11], [0.099, 0.762, 21.722], [2.571, 0.75, 19.422], [2.82, 7.771, 21.523], [6.697, 2.458, 19.685], [9.194, 2.492, 19.911], [8.07, 0.752, 21.526], [5.349, 7.763, 21.718], [1.447, 6.058, 19.329], [5.247, 2.551, 18.207], [0.097, 7.764, 21.723], [4.234, 2.51, 22.005], [6.82, 7.755, 23.109], [5.978, 0.638, 12.774], [9.602, 10.352, 12.225], [1.57, 0.764, 23.113], [8.119, 5.999, 23.479], [9.485, 2.509, 22.007], [6.434, 0.833, 17.693], [5.673, 2.508, 23.533], [2.865, 9.516, 23.483], [4.699, 2.874, 16.059], [1.417, 2.468, 19.779], [7.819, 4.267, 19.418], [10.452, 9.563, 18.096], [10.474, 2.478, 18.358], [9.21, 9.52, 19.801], [1.419, 8.095, 17.618], [7.784, 0.743, 19.359], [2.821, 4.263, 21.52], [2.87, 6.015, 23.474], [2.868, 2.518, 23.482], [9.487, 6.009, 22.007], [1.213, 0.887, 17.719], [5.393, 5.602, 16.01], [6.455, 4.196, 17.92], [9.483, 9.512, 22.01], [6.819, 0.755, 23.11], [4.06, 7.748, 17.922], [5.677, 6.008, 23.53], [4.237, 6.011, 22.001], [9.361, 7.73, 17.919], [0.099, 4.259, 21.722], [0.428, 6.086, 16.04], [1.387, 9.557, 19.587], [1.575, 4.262, 23.108], [4.233, 9.512, 22.009], [5.672, 9.508, 23.536], [2.82, 0.769, 21.527], [10.472, 9.296, 15.609], [3.888, 0.801, 17.856], [4.38, 9.148, 13.163], [2.698, 1.842, 16.17], [9.466, 9.116, 13.761], [3.967, 9.546, 19.788], [9.512, 6.742, 10.206], [5.19, 9.697, 15.766], [7.626, 4.292, 13.049], [9.227, 4.171, 17.926], [6.783, 3.404, 14.803], [9.207, 0.796, 17.886], [6.637, 0.931, 15.037], [6.69, 6.055, 19.583], [4.699, 2.38, 12.154], [8.74, 2.628, 12.329], [6.333, 7.672, 15.355], [1.296, 7.789, 15.609]]}, "structure_after_r2SCAN": {"cell_angstrom": [10.5, 10.5, 29.0], "elements": "O O Si O O Si O O O O Si Si O Si O O Si Si Si O Si O O O Si Si O O O O Si Si O O O O Si O O O O O Si O Si Si O Si O O O O Si O O O O O O O O Si O Si Si Si O O Si O O O O O Hf O O O O O O Hf Hf Hf Hf O Hf Hf O O O O O O O Hf O Hf O O O O O O Hf O Hf Hf O O Hf O Hf O O O O O Hf Hf Hf O O Hf O O O Hf O O O Hf Hf O O Hf O O O O Hf Hf O O O O O Ca Zr O Ca O Ca O O O Ca O Ca O Ca Zr", "tags": "100111001101111001110010100101000110100000010100001100010110011111110101211221212111122111112222212112211222112221221111111122221112212212112222111111111111111111", "positions_angstrom": [[0.663, 5.741, 11.634], [4.109, 6.675, 7.59], [1.584, 4.051, 8.113], [7.575, 9.348, 14.462], [7.28, 6.254, 10.91], [1.414, 4.308, 11.16], [2.352, 7.379, 5.837], [8.678, 5.124, 7.73], [3.679, 2.074, 10.271], [8.921, 3.765, 9.855], [1.629, 8.667, 6.557], [7.213, 7.336, 12.196], [2.891, 8.296, 15.032], [1.492, 9.018, 9.706], [4.746, 10.151, 10.483], [1.655, 8.47, 8.183], [7.398, 9.168, 8.646], [3.617, 9.635, 14.487], [9.34, 10.295, 10.624], [2.802, 6.512, 12.973], [3.836, 0.393, 6.415], [2.869, 3.189, 7.645], [6.851, 6.486, 13.481], [0.127, 3.354, 7.949], [3.788, 5.316, 12.539], [7.943, 5.652, 6.366], [7.91, 9.407, 5.546], [1.851, 7.864, 10.807], [6.96, 10.434, 7.726], [2.249, 10.393, 9.854], [5.672, 6.67, 8.01], [6.789, 10.482, 6.105], [5.194, 10.15, 5.865], [10.387, 9.204, 9.964], [2.788, 0.482, 14.352], [5.534, 3.272, 6.771], [1.502, 7.098, 12.21], [0.074, 8.82, 6.069], [6.182, 8.06, 8.705], [6.534, 6.389, 6.678], [7.602, 4.289, 5.494], [2.514, 9.981, 6.163], [3.943, 3.288, 6.416], [4.579, 4.446, 13.626], [9.007, 8.393, 6.272], [5.259, 9.81, 12.015], [3.984, 0.674, 8.02], [2.973, 6.073, 6.584], [8.116, 2.613, 7.397], [3.692, 1.853, 5.661], [0.485, 3.045, 11.343], [1.739, 4.567, 9.624], [9.042, 3.619, 8.244], [3.614, 4.779, 5.761], [7.008, 1.477, 5.461], [4.673, 5.895, 11.307], [8.846, 6.849, 5.719], [2.771, 4.141, 12.003], [0.635, 7.9, 13.279], [8.65, 8.45, 7.87], [5.913, 5.393, 8.978], [3.71, 0.641, 9.653], [9.495, 1.291, 10.038], [9.438, 2.633, 10.995], [5.223, 4.111, 15.188], [5.994, 5.227, 10.591], [6.281, 8.562, 11.808], [6.249, 3.837, 11.262], [7.038, 2.917, 6.231], [7.938, 9.648, 10.066], [1.665, 5.462, 7.335], [8.786, 7.743, 12.159], [-0.005, 6.007, 23.247], [3.54, 4.288, 17.762], [2.128, 4.251, 19.129], [7.635, 7.749, 21.238], [4.915, 0.753, 21.433], [0.831, 3.991, 17.48], [7.68, 2.497, 23.193], [6.122, 7.776, 17.42], [-0.01, 2.508, 23.252], [4.826, 9.53, 17.804], [2.228, 7.775, 19.111], [10.06, 5.848, 17.696], [4.837, 5.969, 17.9], [-0.012, 9.51, 23.253], [6.388, 4.248, 22.82], [7.476, 7.74, 19.052], [6.263, 9.508, 19.246], [3.528, 2.474, 19.576], [8.79, 5.972, 19.522], [3.511, 6.039, 19.595], [7.635, 4.246, 21.235], [7.68, 9.494, 23.199], [4.914, 4.253, 21.43], [1.137, 7.759, 22.824], [-0.335, 0.755, 21.436], [2.147, 0.748, 19.141], [2.385, 7.764, 21.237], [6.28, 2.454, 19.424], [8.775, 2.484, 19.602], [7.635, 0.745, 21.24], [4.914, 7.756, 21.432], [1.025, 6.02, 19.097], [4.839, 2.537, 17.973], [-0.337, 7.758, 21.437], [3.799, 2.504, 21.719], [6.386, 7.749, 22.823], [5.802, 0.619, 12.763], [9.522, 10.414, 12.197], [1.135, 0.758, 22.827], [7.684, 5.993, 23.193], [9.051, 2.502, 21.722], [6.048, 0.831, 17.446], [5.238, 2.501, 23.247], [2.431, 9.51, 23.198], [4.385, 2.847, 15.802], [0.982, 2.46, 19.494], [7.42, 4.26, 19.128], [10.054, 9.551, 17.816], [10.069, 2.479, 18.058], [8.792, 9.517, 19.502], [0.985, 7.971, 17.44], [7.391, 0.743, 19.085], [2.386, 4.256, 21.234], [2.436, 6.008, 23.188], [2.433, 2.511, 23.196], [9.053, 6.002, 21.721], [0.82, 0.892, 17.43], [5.072, 5.617, 15.8], [6.048, 4.179, 17.642], [9.049, 9.505, 21.725], [6.384, 0.748, 22.824], [3.643, 7.742, 17.672], [5.242, 6.002, 23.244], [3.803, 6.005, 21.716], [8.932, 7.726, 17.615], [-0.335, 4.253, 21.436], [0.051, 6.075, 15.734], [0.976, 9.558, 19.296], [1.14, 4.256, 22.822], [3.798, 9.505, 21.723], [5.238, 9.501, 23.251], [2.386, 0.762, 21.241], [10.263, 9.288, 15.492], [3.492, 0.802, 17.587], [4.136, 9.149, 12.993], [2.32, 1.865, 15.898], [9.277, 9.144, 13.694], [3.541, 9.543, 19.517], [9.427, 6.77, 10.199], [4.882, 9.726, 15.564], [7.617, 4.323, 13.162], [8.823, 4.185, 17.622], [6.617, 3.388, 14.797], [8.8, 0.782, 17.571], [6.435, 0.909, 15.053], [6.28, 6.039, 19.32], [4.696, 2.432, 12.118], [8.634, 2.642, 12.319], [6.008, 7.698, 15.174], [1.065, 7.733, 15.461]]}, "run_times": ["melt and quench of 2 cells with the learned potential PET-MAD, 64 runs (162 atoms): 1,955 to 5,903 s each on 4 vCPUs (AMD EPYC, Intel Xeon).", "r²SCAN relaxation, 127 runs (162 atoms): 81 to 926 s each on 16 vCPUs (AMD EPYC, Intel Xeon).", "HSE06 single point, 4 runs (162 atoms): 489 to 983 s each on 16 vCPUs (AMD EPYC, Intel Xeon)."]}